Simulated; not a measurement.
{"series": "Hf0.5Zr0.5O2 with 1 X on cation sites, 1 Ga on cation sites and 1 anion vacancy, in a cell of 32 formula units, stress-free", "what_changes": "the element X", "about": "These values are gathered from the members' own records, and the series may have further members that aren't given here. A pair of members is compared in the methods that have both. The methods disagree on it if two put it in opposite orders, each by more than any stated margin, and it's otherwise too close to tell if one is within that margin. Signs are counted likewise. A percentage is null where the mean size is within the margin. Agreement between methods doesn't show that they're right.", "quantities": [{"quantity": "the monoclinic (P2₁/c) phase's energy over the polar phase's, in meV per formula unit", "methods_and_checks": ["DFT, from structures that the learned potential PET-MAD proposed. Each semilocal functional has its own relaxations, and any other method is a single point on those of r²SCAN+rVV10. The nearest checks against measurements follow, for r²SCAN+rVV10. The tetragonal phase's energy over the monoclinic's at 0 K, against the heats of that change in hot HfO2 and ZrO2: 28% too high on 2 values (mark 30%); the change is 98% off. This missed our marks. Whether the dopants with which one lab found a high remanent polarisation (Y, La, Sr, Ba, Nd, Sm and Er) favour polar over monoclinic HfO2, at 6.25%, more than those with a low one (Al, Ga, In, Mg, Co and Ni): 42 of 42 pairs go the right way. This met our marks. The order within either group wasn't tested. Which way HfO2's phases move with more Y, Sr, Ba, Mg or Ce, against experiment: 5 of 6 go the right way. This met our marks. The wrong one is Mg's."], "members": [{"member": "La", "r²SCAN+rVV10": -19.0, "r²SCAN": -36.6, "PBEsol": -36.1, "LDA": -22.5, "HSE06": -48.9}, {"member": "Al", "r²SCAN+rVV10": -36.7, "r²SCAN": -53.2, "PBEsol": -54.2, "LDA": -41.2, "HSE06": -65.4}, {"member": "Y", "r²SCAN+rVV10": -32.1, "r²SCAN": -48.5, "PBEsol": -49.1, "LDA": -36.2, "HSE06": -59.5}, {"member": "Gd", "r²SCAN+rVV10": -30.6, "r²SCAN": -46.9, "PBEsol": -47.7, "LDA": -34.8, "HSE06": -57.4}], "agreement": {"margin": 2.0, "all methods": {"on_each_member's_sign": {"agree": 4, "disagree": 0}, "on_each_pair's_order": {"agree": 5, "disagree": 0, "too_close_to_tell": 1}}, "r²SCAN against r²SCAN+rVV10": {"on_each_member's_sign": {"agree": 4, "disagree": 0}, "on_each_pair's_order": {"agree": 5, "disagree": 0, "too_close_to_tell": 1}, "mean_difference": -16.7, "mean_absolute_difference_as_percent_of_the_mean_size": 56.4, "mean_absolute_difference_in_changes_between_members_as_percent_of_their_mean_size": 7.3}, "PBEsol against r²SCAN+rVV10": {"on_each_member's_sign": {"agree": 4, "disagree": 0}, "on_each_pair's_order": {"agree": 5, "disagree": 0, "too_close_to_tell": 1}, "mean_difference": -17.2, "mean_absolute_difference_as_percent_of_the_mean_size": 58.0, "mean_absolute_difference_in_changes_between_members_as_percent_of_their_mean_size": 2.7}, "LDA against r²SCAN+rVV10": {"on_each_member's_sign": {"agree": 4, "disagree": 0}, "on_each_pair's_order": {"agree": 5, "disagree": 0, "too_close_to_tell": 1}, "mean_difference": -4.07, "mean_absolute_difference_as_percent_of_the_mean_size": 13.8, "mean_absolute_difference_in_changes_between_members_as_percent_of_their_mean_size": 5.7}, "HSE06 against r²SCAN+rVV10": {"on_each_member's_sign": {"agree": 4, "disagree": 0}, "on_each_pair's_order": {"agree": 5, "disagree": 0, "too_close_to_tell": 1}, "mean_difference": -28.2, "mean_absolute_difference_as_percent_of_the_mean_size": 95.3, "mean_absolute_difference_in_changes_between_members_as_percent_of_their_mean_size": 19.4}}}, {"quantity": "the tetragonal (P4₂/nmc) phase's energy over the polar phase's, in meV per formula unit", "methods_and_checks": ["DFT, from structures that the learned potential PET-MAD proposed. Each semilocal functional has its own relaxations, and any other method is a single point on those of r²SCAN+rVV10. The nearest checks against measurements follow, for r²SCAN+rVV10. The tetragonal phase's energy over the monoclinic's at 0 K, against the heats of that change in hot HfO2 and ZrO2: 28% too high on 2 values (mark 30%); the change is 98% off. This missed our marks. Whether the dopants with which one lab found a high remanent polarisation (Y, La, Sr, Ba, Nd, Sm and Er) favour polar over monoclinic HfO2, at 6.25%, more than those with a low one (Al, Ga, In, Mg, Co and Ni): 42 of 42 pairs go the right way. This met our marks. The order within either group wasn't tested. Which way HfO2's phases move with more Y, Sr, Ba, Mg or Ce, against experiment: 5 of 6 go the right way. This met our marks. The wrong one is Mg's."], "members": [{"member": "La", "r²SCAN+rVV10": 13.2, "r²SCAN": 12.6, "PBEsol": 9.0, "LDA": -1.3, "HSE06": 6.3}, {"member": "Al", "note": "Its own record lists a doubt. Of the Hf and Zr that could have eight bonds in the tetragonal cell, fewer keep them in PBEsol (53%) than in r²SCAN+rVV10 (80%). So that cell has distorted there, and part of the difference between the functionals is one of structure.", "r²SCAN+rVV10": 10.8, "r²SCAN": 12.0, "LDA": -0.1, "HSE06": 12.8}, {"member": "Y", "r²SCAN+rVV10": 13.6, "r²SCAN": 15.1, "PBEsol": 13.2, "LDA": 1.0, "HSE06": 15.0}, {"member": "Gd", "r²SCAN+rVV10": 13.1, "r²SCAN": 14.8, "PBEsol": 12.8, "LDA": 2.9, "HSE06": 13.7}]}, {"quantity": "the polar phase's gap, in eV", "methods_and_checks": ["DFT, from structures that the learned potential PET-MAD proposed. Each semilocal functional has its own relaxations, and any other method is a single point on those of r²SCAN+rVV10. The gap counts a defect's level. The nearest checks against measurements follow. The HSE06 gap, against a film of Hf0.5Zr0.5O2: 6% too high on 1 value (mark 10%). This met our marks."], "members": [{"member": "La", "r²SCAN+rVV10": 4.01, "r²SCAN": 4.02, "PBEsol": 3.52, "LDA": 3.52, "HSE06": 5.1}, {"member": "Al", "r²SCAN+rVV10": 4.03, "r²SCAN": 4.05, "PBEsol": 3.58, "LDA": 3.59, "HSE06": 5.15}, {"member": "Y", "r²SCAN+rVV10": 3.97, "r²SCAN": 4.0, "PBEsol": 3.53, "LDA": 3.54, "HSE06": 5.08}, {"member": "Gd", "r²SCAN+rVV10": 3.99, "r²SCAN": 4.02, "PBEsol": 3.55, "LDA": 3.56, "HSE06": 5.1}], "agreement": {"margin": 0.03, "all methods": {"on_each_member's_sign": {"agree": 4, "disagree": 0}, "on_each_pair's_order": {"agree": 1, "disagree": 0, "too_close_to_tell": 5}}, "r²SCAN against r²SCAN+rVV10": {"on_each_member's_sign": {"agree": 4, "disagree": 0}, "on_each_pair's_order": {"agree": 1, "disagree": 0, "too_close_to_tell": 5}, "mean_difference": 0.0225, "mean_absolute_difference_as_percent_of_the_mean_size": 0.6, "mean_absolute_difference_in_changes_between_members_as_percent_of_their_mean_size": 35.0}, "PBEsol against r²SCAN+rVV10": {"on_each_member's_sign": {"agree": 4, "disagree": 0}, "on_each_pair's_order": {"agree": 1, "disagree": 0, "too_close_to_tell": 5}, "mean_difference": -0.455, "mean_absolute_difference_as_percent_of_the_mean_size": 11.4, "mean_absolute_difference_in_changes_between_members_as_percent_of_their_mean_size": 80.0}, "LDA against r²SCAN+rVV10": {"on_each_member's_sign": {"agree": 4, "disagree": 0}, "on_each_pair's_order": {"agree": 1, "disagree": 0, "too_close_to_tell": 5}, "mean_difference": -0.448, "mean_absolute_difference_as_percent_of_the_mean_size": 11.2, "mean_absolute_difference_in_changes_between_members_as_percent_of_their_mean_size": 95.0}, "HSE06 against r²SCAN+rVV10": {"on_each_member's_sign": {"agree": 4, "disagree": 0}, "on_each_pair's_order": {"agree": 2, "disagree": 0, "too_close_to_tell": 4}, "mean_difference": 1.11, "mean_absolute_difference_as_percent_of_the_mean_size": 27.7, "mean_absolute_difference_in_changes_between_members_as_percent_of_their_mean_size": 45.0}}}, {"quantity": "the barrier to uniform reversal by the tetragonal structure, in meV per formula unit", "methods_and_checks": ["DFT, from structures that the learned potential PET-MAD proposed. Each semilocal functional has its own relaxations, and any other method is a single point on those of r²SCAN+rVV10. A barrier is its top over the starting state, so it leaves out the larger climb from any lower structure on the way. Barriers have no measured values. The nearest checks against measurements follow, for r²SCAN+rVV10. The steepest slope of a uniform reversal's energy against its polarisation, on the route where it's least, against the coercive fields along c of (111) HfO2 films with Ce, Y or Zr: 7.7 times as large on 5 values (mark 50%). This missed our marks. Films switch by nuclei and moving walls."], "members": [{"member": "La", "r²SCAN+rVV10": 49.1, "r²SCAN": 43.8, "PBEsol": 44.2, "LDA": 50.1, "HSE06": 39.7}, {"member": "Al", "r²SCAN+rVV10": 47.6, "r²SCAN": 45.4, "PBEsol": 45.0, "LDA": 46.1, "HSE06": 43.3}, {"member": "Y", "note": "Its own record lists a doubt. In LDA the band by the tetragonal structure settled on another way than in r²SCAN+rVV10, so its top (42.1 meV per formula unit) isn't counted as this route's barrier.", "r²SCAN+rVV10": 41.2, "r²SCAN": 40.1, "PBEsol": 40.2, "HSE06": 38.6}, {"member": "Gd", "note": "Its own record lists a doubt. In LDA the band by the tetragonal structure settled on another way than in r²SCAN+rVV10, so its top (40.1 meV per formula unit) isn't counted as this route's barrier.", "r²SCAN+rVV10": 38.9, "r²SCAN": 38.6, "PBEsol": 41.8, "HSE06": 36.3}], "agreement": {"margin": 2.0, "all methods": {"on_each_member's_sign": {"agree": 4, "disagree": 0}, "on_each_pair's_order": {"agree": 3, "disagree": 1, "too_close_to_tell": 2}}, "r²SCAN against r²SCAN+rVV10": {"on_each_member's_sign": {"agree": 4, "disagree": 0}, "on_each_pair's_order": {"agree": 4, "disagree": 0, "too_close_to_tell": 2}, "mean_difference": -2.23, "mean_absolute_difference_as_percent_of_the_mean_size": 5.0, "mean_absolute_difference_in_changes_between_members_as_percent_of_their_mean_size": 43.5}, "PBEsol against r²SCAN+rVV10": {"on_each_member's_sign": {"agree": 4, "disagree": 0}, "on_each_pair's_order": {"agree": 4, "disagree": 0, "too_close_to_tell": 2}, "mean_difference": -1.4, "mean_absolute_difference_as_percent_of_the_mean_size": 6.4, "mean_absolute_difference_in_changes_between_members_as_percent_of_their_mean_size": 67.6}, "HSE06 against r²SCAN+rVV10": {"on_each_member's_sign": {"agree": 4, "disagree": 0}, "on_each_pair's_order": {"agree": 4, "disagree": 0, "too_close_to_tell": 2}, "mean_difference": -4.73, "mean_absolute_difference_as_percent_of_the_mean_size": 10.7, "mean_absolute_difference_in_changes_between_members_as_percent_of_their_mean_size": 59.7}, "LDA against r²SCAN+rVV10": {"on_each_member's_sign": {"agree": 2, "disagree": 0}, "on_each_pair's_order": {"agree": 0, "disagree": 0, "too_close_to_tell": 1}, "mean_difference": -0.25, "mean_absolute_difference_as_percent_of_the_mean_size": 2.6, "mean_absolute_difference_in_changes_between_members_as_percent_of_their_mean_size": null}}}, {"quantity": "the barrier to uniform reversal across the cation planes, in meV per formula unit", "methods_and_checks": ["DFT, from structures that the learned potential PET-MAD proposed. Each semilocal functional has its own relaxations, and any other method is a single point on those of r²SCAN+rVV10. A barrier is its top over the starting state, so it leaves out the larger climb from any lower structure on the way. Barriers have no measured values. The nearest checks against measurements follow, for r²SCAN+rVV10. The steepest slope of a uniform reversal's energy against its polarisation, on the route where it's least, against the coercive fields along c of (111) HfO2 films with Ce, Y or Zr: 7.7 times as large on 5 values (mark 50%). This missed our marks. Films switch by nuclei and moving walls."], "members": [{"member": "La", "r²SCAN+rVV10": 138.4, "r²SCAN": 149.2, "PBEsol": 139.5, "LDA": 137.1, "HSE06": 164.5}, {"member": "Al", "r²SCAN+rVV10": 137.1, "r²SCAN": 150.4, "PBEsol": 137.5, "LDA": 133.4, "HSE06": 167.0}, {"member": "Y", "r²SCAN+rVV10": 135.7, "r²SCAN": 148.0, "PBEsol": 137.5, "LDA": 133.6, "HSE06": 165.7}, {"member": "Gd", "r²SCAN+rVV10": 134.3, "r²SCAN": 146.7, "PBEsol": 136.0, "LDA": 132.1, "HSE06": 164.4}], "agreement": {"margin": 2.0, "all methods": {"on_each_member's_sign": {"agree": 4, "disagree": 0}, "on_each_pair's_order": {"agree": 0, "disagree": 1, "too_close_to_tell": 5}}, "r²SCAN against r²SCAN+rVV10": {"on_each_member's_sign": {"agree": 4, "disagree": 0}, "on_each_pair's_order": {"agree": 2, "disagree": 0, "too_close_to_tell": 4}, "mean_difference": 12.2, "mean_absolute_difference_as_percent_of_the_mean_size": 8.9, "mean_absolute_difference_in_changes_between_members_as_percent_of_their_mean_size": 55.5}, "PBEsol against r²SCAN+rVV10": {"on_each_member's_sign": {"agree": 4, "disagree": 0}, "on_each_pair's_order": {"agree": 1, "disagree": 0, "too_close_to_tell": 5}, "mean_difference": 1.25, "mean_absolute_difference_as_percent_of_the_mean_size": 0.9, "mean_absolute_difference_in_changes_between_members_as_percent_of_their_mean_size": 35.0}, "LDA against r²SCAN+rVV10": {"on_each_member's_sign": {"agree": 4, "disagree": 0}, "on_each_pair's_order": {"agree": 2, "disagree": 0, "too_close_to_tell": 4}, "mean_difference": -2.33, "mean_absolute_difference_as_percent_of_the_mean_size": 1.7, "mean_absolute_difference_in_changes_between_members_as_percent_of_their_mean_size": 53.3}, "HSE06 against r²SCAN+rVV10": {"on_each_member's_sign": {"agree": 4, "disagree": 0}, "on_each_pair's_order": {"agree": 1, "disagree": 0, "too_close_to_tell": 5}, "mean_difference": 29.0, "mean_absolute_difference_as_percent_of_the_mean_size": 21.3, "mean_absolute_difference_in_changes_between_members_as_percent_of_their_mean_size": 88.3}}}, {"quantity": "the barrier on the lowest free path found, in meV per formula unit", "methods_and_checks": ["DFT, from structures that the learned potential PET-MAD proposed. Each semilocal functional has its own relaxations, and any other method is a single point on those of r²SCAN+rVV10. A barrier is its top over the starting state, so it leaves out the larger climb from any lower structure on the way. On a free path the rows of atoms needn't reverse in step, so its barrier depends on the cell's size. The main method is r²SCAN+rVV10. The other methods have only the saddle that is highest in the main one. Barriers have no measured values. The nearest checks against measurements follow, for r²SCAN+rVV10. The steepest slope of a uniform reversal's energy against its polarisation, on the route where it's least, against the coercive fields along c of (111) HfO2 films with Ce, Y or Zr: 7.7 times as large on 5 values (mark 50%). This missed our marks. Films switch by nuclei and moving walls."], "members": [{"member": "La", "note": "Its own record lists a doubt. On the free path HSE06 has only a point at the r²SCAN+rVV10 top, and is much lower there. Its own top may lie elsewhere on that path and be higher. r²SCAN+rVV10 found no saddle near the free path's top, which was only relaxed across PET-MAD's path, and wasn't relaxed in other functionals. The free path's top lies at 0.96 eV a cell in PET-MAD and 1.04 in r²SCAN+rVV10, where an atom has moved 0.86 Å from the path. So the search is a poor guide here, and it wasn't tested that this saddle still joins the two states.", "r²SCAN+rVV10": 32.5, "HSE06": 21.6}, {"member": "Al", "r²SCAN+rVV10": 31.0, "r²SCAN": 29.0, "PBEsol": 30.5, "LDA": 32.1, "HSE06": 27.6}, {"member": "Y", "r²SCAN+rVV10": 33.5, "r²SCAN": 33.6, "PBEsol": 32.4, "LDA": 30.1, "HSE06": 31.9}, {"member": "Gd", "r²SCAN+rVV10": 32.4, "r²SCAN": 32.5, "PBEsol": 31.3, "LDA": 29.0, "HSE06": 30.6}], "agreement": {"margin": 2.0, "all methods": {"on_each_member's_sign": {"agree": 4, "disagree": 0}, "on_each_pair's_order": {"agree": 0, "disagree": 1, "too_close_to_tell": 5}}, "HSE06 against r²SCAN+rVV10": {"on_each_member's_sign": {"agree": 4, "disagree": 0}, "on_each_pair's_order": {"agree": 1, "disagree": 0, "too_close_to_tell": 5}, "mean_difference": -4.42, "mean_absolute_difference_as_percent_of_the_mean_size": 13.7, "mean_absolute_difference_in_changes_between_members_as_percent_of_their_mean_size": null}, "r²SCAN against r²SCAN+rVV10": {"on_each_member's_sign": {"agree": 3, "disagree": 0}, "on_each_pair's_order": {"agree": 1, "disagree": 0, "too_close_to_tell": 2}, "mean_difference": -0.6, "mean_absolute_difference_as_percent_of_the_mean_size": 2.3, "mean_absolute_difference_in_changes_between_members_as_percent_of_their_mean_size": null}, "PBEsol against r²SCAN+rVV10": {"on_each_member's_sign": {"agree": 3, "disagree": 0}, "on_each_pair's_order": {"agree": 0, "disagree": 0, "too_close_to_tell": 3}, "mean_difference": -0.9, "mean_absolute_difference_as_percent_of_the_mean_size": 2.8, "mean_absolute_difference_in_changes_between_members_as_percent_of_their_mean_size": null}, "LDA against r²SCAN+rVV10": {"on_each_member's_sign": {"agree": 3, "disagree": 0}, "on_each_pair's_order": {"agree": 0, "disagree": 0, "too_close_to_tell": 3}, "mean_difference": -1.9, "mean_absolute_difference_as_percent_of_the_mean_size": 8.2, "mean_absolute_difference_in_changes_between_members_as_percent_of_their_mean_size": null}}}, {"quantity": "the polarisation that reverses by the tetragonal structure, in μC/cm²", "methods_and_checks": ["DFT, from structures that the learned potential PET-MAD proposed. Each semilocal functional has its own relaxations, and any other method is a single point on those of r²SCAN+rVV10. The nearest checks against measurements follow, for r²SCAN+rVV10. The polarisation by the tetragonal route, against spontaneous ones inferred from Y-doped HfO2 films: 12% off on 3 values (mark 20%). This met our marks. That polarisation, against √3 times the remanent one of (111) HfO2 films with Ce, Y or Zr: 2.1 times as large on 5 values (mark 20%); the changes are 46% off; 2 of 2 go the right way. This missed our marks. A remanent value counts only the part of a film that is polar and switches."], "members": [{"member": "La", "r²SCAN+rVV10": 48.0, "r²SCAN": 45.8, "PBEsol": 48.3, "LDA": 50.5}, {"member": "Al", "r²SCAN+rVV10": 44.2, "r²SCAN": 42.0, "PBEsol": 45.6, "LDA": 47.9}, {"member": "Y", "r²SCAN+rVV10": 47.7, "r²SCAN": 45.9, "PBEsol": 48.5, "LDA": 49.9}, {"member": "Gd", "r²SCAN+rVV10": 47.5, "r²SCAN": 45.7, "PBEsol": 48.3, "LDA": 49.6}], "agreement": {"margin": 0.3, "all methods": {"on_each_member's_sign": {"agree": 4, "disagree": 0}, "on_each_pair's_order": {"agree": 3, "disagree": 0, "too_close_to_tell": 3}}, "r²SCAN against r²SCAN+rVV10": {"on_each_member's_sign": {"agree": 4, "disagree": 0}, "on_each_pair's_order": {"agree": 3, "disagree": 0, "too_close_to_tell": 3}, "mean_difference": -2.0, "mean_absolute_difference_as_percent_of_the_mean_size": 4.3, "mean_absolute_difference_in_changes_between_members_as_percent_of_their_mean_size": 13.8}, "PBEsol against r²SCAN+rVV10": {"on_each_member's_sign": {"agree": 4, "disagree": 0}, "on_each_pair's_order": {"agree": 3, "disagree": 0, "too_close_to_tell": 3}, "mean_difference": 0.825, "mean_absolute_difference_as_percent_of_the_mean_size": 1.8, "mean_absolute_difference_in_changes_between_members_as_percent_of_their_mean_size": 28.4}, "LDA against r²SCAN+rVV10": {"on_each_member's_sign": {"agree": 4, "disagree": 0}, "on_each_pair's_order": {"agree": 4, "disagree": 0, "too_close_to_tell": 2}, "mean_difference": 2.62, "mean_absolute_difference_as_percent_of_the_mean_size": 5.6, "mean_absolute_difference_in_changes_between_members_as_percent_of_their_mean_size": 44.0}}}, {"quantity": "the polarisation that reverses across the cation planes, in μC/cm²", "methods_and_checks": ["DFT, from structures that the learned potential PET-MAD proposed. Each semilocal functional has its own relaxations, and any other method is a single point on those of r²SCAN+rVV10. The nearest checks against measurements follow, for r²SCAN+rVV10. The polarisation by the tetragonal route, against spontaneous ones inferred from Y-doped HfO2 films: 12% off on 3 values (mark 20%). This met our marks. That polarisation, against √3 times the remanent one of (111) HfO2 films with Ce, Y or Zr: 2.1 times as large on 5 values (mark 20%); the changes are 46% off; 2 of 2 go the right way. This missed our marks. A remanent value counts only the part of a film that is polar and switches."], "members": [{"member": "La", "r²SCAN+rVV10": 66.8, "r²SCAN": 68.4, "PBEsol": 67.0, "LDA": 66.7}, {"member": "Al", "r²SCAN+rVV10": 71.7, "r²SCAN": 73.2, "PBEsol": 70.8, "LDA": 70.5}, {"member": "Y", "r²SCAN+rVV10": 68.1, "r²SCAN": 69.2, "PBEsol": 67.6, "LDA": 67.6}, {"member": "Gd", "r²SCAN+rVV10": 68.0, "r²SCAN": 69.2, "PBEsol": 67.6, "LDA": 67.7}], "agreement": {"margin": 0.3, "all methods": {"on_each_member's_sign": {"agree": 4, "disagree": 0}, "on_each_pair's_order": {"agree": 5, "disagree": 0, "too_close_to_tell": 1}}, "r²SCAN against r²SCAN+rVV10": {"on_each_member's_sign": {"agree": 4, "disagree": 0}, "on_each_pair's_order": {"agree": 5, "disagree": 0, "too_close_to_tell": 1}, "mean_difference": 1.35, "mean_absolute_difference_as_percent_of_the_mean_size": 2.0, "mean_absolute_difference_in_changes_between_members_as_percent_of_their_mean_size": 12.2}, "PBEsol against r²SCAN+rVV10": {"on_each_member's_sign": {"agree": 4, "disagree": 0}, "on_each_pair's_order": {"agree": 5, "disagree": 0, "too_close_to_tell": 1}, "mean_difference": -0.4, "mean_absolute_difference_as_percent_of_the_mean_size": 0.7, "mean_absolute_difference_in_changes_between_members_as_percent_of_their_mean_size": 23.0}, "LDA against r²SCAN+rVV10": {"on_each_member's_sign": {"agree": 4, "disagree": 0}, "on_each_pair's_order": {"agree": 5, "disagree": 0, "too_close_to_tell": 1}, "mean_difference": -0.525, "mean_absolute_difference_as_percent_of_the_mean_size": 0.8, "mean_absolute_difference_in_changes_between_members_as_percent_of_their_mean_size": 23.6}}}]}